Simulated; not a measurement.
{"material": "amorphous Hf₀.₇Sm₀.₃O₁.₈₅ on GaN", "family": "amorphous insulators on GaN and silicon carbide", "design": {"channel": "GaN", "host": "Hf", "guest": "Sm", "share": 0.3, "nitrogen": 0}, "what": "one cell of amorphous Hf₀.₇Sm₀.₃O₁.₈₅", "formula": "Hf24Sm10O63", "method": "Quenched from the melt with the learned potential PET-MAD, which also gave the vibrations, and relaxed with its cell in r²SCAN (our DFT code). The gap with vibrations is from one snapshot, so its difference from the gap at rest is noisy. A gap is at Γ. It passes over one filled level for every 20 anions, and up to as many empty ones that are spread over fewer than ten atoms. The optical permittivity is from r²SCAN in VASP.", "check_against_measurements": {"summary": "Barriers for holes were compared with 18 photoemission values from three groups, mostly of simple oxides on GaN. A change of insulator within one group's values was 0.63 eV off, against 1.03 eV for predicting no change, but among the metal oxides alone it was hardly better than predicting no change. Barriers for electrons failed the same check (1.6 eV off, no better than no change), and oxynitrides, the interface's own dipole and the other properties are unchecked.", "properties": {"barrier for holes": {"bar": "missed, with an error in a change of 0.63 eV, where 0.5 was allowed and predicting no change gives 1.03", "least_change_taken_as_resolved": "0.65 eV"}}, "failed": {"barrier for electrons": "an error in a change of 1.63 eV, against a bar of 0.50 and 1.60 for predicting no change"}}, "known_limit": "Against 12 measured cases on GaN and SiC, ten of this method's conduction edges were within about 0.8 eV, as often high as low. MgO's was about 3 eV too low, and that of an oxide of Al and Ti 1.5 eV too high. So a change in the barrier for electrons between insulators was no better than predicting none. Where our DFT code holds a lanthanide's 4f shell in the core, it uses pslibrary's PAW files with an added f projector. That projector was set by agreement with VASP, so a repeat in VASP isn't wholly independent.", "caveats": ["The learned potential treated Sm as Y. DFT has Sm with its 4f shell in the core, so the edges leave out any 4f levels.", "By our own rule, a cell is partly crystallised if its cations' strongest Bragg peak is over half a perfect crystal's. Glassy ones have 0.15 to 0.4 of it, and some lie between.", "The hybrid's gaps of these glasses can miss those of real films by about 2 eV either way. Silica's is 9.9 eV against a measured 8.9 (Afanas'ev and Stesmans, 2000), and MgO's barriers on GaN are 2.3 eV for holes and 0.1 for electrons, against a measured 1.2 and 2.8 (Supardan and colleagues, 2019)."], "quench_ps": 13.8, "partly_crystallised": false, "density_g_cm3": 8.075, "optical_permittivity_zz": 3.879, "gap_ev": {"r2scan": 4.568, "hse06": 5.59, "dielectric_dependent_pbe0": 6.408, "dielectric_dependent_pbe0_with_vibrations": 6.202}, "cations": {"Hf": {"anions_around": 5.875, "median_bond_angstrom": 2.078}, "Sm": {"anions_around": 6.8, "median_bond_angstrom": 2.378}}, "largest_force_left_ev_angstrom": 0.032, "structure_from_learned_potential": {"lattice_angstrom": [[11.051, 0.0, 0.0], [0.0, 11.051, 0.0], [0.0, 0.0, 11.051]], "sites_fractional": [["Hf", 0.3335, 0.7336, 0.5396], ["O", 0.9164, 0.978, 0.2205], ["Hf", 0.0583, 0.6329, 0.6873], ["O", 0.1285, 0.2783, 0.0808], ["O", 0.7809, 0.429, 0.1977], ["O", 0.4846, 0.1049, 0.5931], ["Hf", 0.3628, 0.7721, 0.0927], ["Hf", 0.2087, 0.3601, 0.4941], ["Hf", 0.2326, 0.2457, 0.9202], ["Hf", 0.0872, 0.6377, 0.3804], ["Hf", 0.6287, 0.9433, 0.2541], ["Sm", 0.6749, 0.6116, 0.1493], ["Sm", 0.3099, 0.0313, 0.6658], ["O", 0.5783, 0.4449, 0.0309], ["O", 0.9163, 0.7448, 0.7003], ["O", 0.3538, 0.1631, 0.8153], ["O", 0.3817, 0.1279, 0.3067], ["O", 0.0508, 0.0148, 0.0267], ["Hf", 0.0514, 0.1572, 0.6517], ["O", 0.0292, 0.8024, 0.3328], ["O", 0.0942, 0.6934, 0.858], ["O", 0.1407, 0.3119, 0.326], ["O", 0.2072, 0.4751, 0.6516], ["O", 0.651, 0.6436, 0.7318], ["Sm", 0.4423, 0.0246, 0.9614], ["O", 0.7265, 0.3511, 0.8613], ["Hf", 0.8001, 0.1606, 0.5173], ["O", 0.7072, 0.7891, 0.237], ["O", 0.4101, 0.9291, 0.7922], ["Sm", 0.4112, 0.5279, 0.3348], ["O", 0.1478, 0.7173, 0.5496], ["O", 0.3892, 0.3369, 0.4481], ["O", 0.9798, 0.4678, 0.0069], ["O", 0.0203, 0.778, 0.0659], ["O", 0.4571, 0.9181, 0.1794], ["Hf", 0.6135, 0.9444, 0.5739], ["O", 0.7106, 0.0772, 0.6514], ["O", 0.0804, 0.2316, 0.8191], ["O", 0.738, 0.643, 0.9505], ["O", 0.3253, 0.1563, 0.0523], ["Hf", 0.3398, 0.9439, 0.3302], ["O", 0.1868, 0.0417, 0.257], ["O", 0.2426, 0.8746, 0.9909], ["O", 0.9818, 0.5633, 0.5021], ["Hf", 0.8659, 0.0302, 0.055], ["O", 0.7284, 0.8181, 0.5097], ["O", 0.5202, 0.4058, 0.7418], ["Hf", 0.3966, 0.4868, 0.038], ["O", 0.6912, 0.0478, 0.1219], ["O", 0.4643, 0.5901, 0.8806], ["Sm", 0.5831, 0.2164, 0.7455], ["O", 0.3018, 0.4107, 0.8952], ["O", 0.8631, 0.308, 0.4077], ["O", 0.1167, 0.9941, 0.7509], ["O", 0.2432, 0.8114, 0.232], ["O", 0.048, 0.5589, 0.2184], ["O", 0.8734, 0.2512, 0.6718], ["Hf", 0.7852, 0.7708, 0.8189], ["O", 0.23, 0.5322, 0.408], ["O", 0.2586, 0.6152, 0.0518], ["O", 0.4676, 0.6237, 0.1489], ["O", 0.0457, 0.3176, 0.5533], ["Hf", 0.2513, 0.2211, 0.21], ["O", 0.3297, 0.6915, 0.7279], ["Hf", 0.4912, 0.7701, 0.7975], ["Hf", 0.6348, 0.5059, 0.8565], ["Sm", 0.6661, 0.2614, 0.0745], ["O", 0.3553, 0.3868, 0.1813], ["Hf", 0.0834, 0.8865, 0.897], ["Sm", 0.9208, 0.3364, 0.8751], ["O", 0.4954, 0.8172, 0.9749], ["Hf", 0.3682, 0.5101, 0.7268], ["O", 0.9475, 0.4908, 0.7373], ["Hf", 0.0879, 0.9076, 0.1834], ["O", 0.5191, 0.9734, 0.4045], ["Hf", 0.7033, 0.3888, 0.3622], ["O", 0.6104, 0.5463, 0.3387], ["O", 0.5985, 0.2634, 0.2782], ["Hf", 0.4962, 0.1942, 0.4287], ["O", 0.8757, 0.9066, 0.9113], ["O", 0.5825, 0.1562, 0.9297], ["O", 0.7341, 0.0344, 0.399], ["O", 0.7403, 0.4867, 0.5255], ["O", 0.4973, 0.8036, 0.6034], ["O", 0.8636, 0.2123, 0.0411], ["Sm", 0.8856, 0.9005, 0.4174], ["O", 0.4363, 0.5664, 0.5579], ["O", 0.647, 0.269, 0.5091], ["O", 0.9534, 0.054, 0.53], ["Hf", 0.8971, 0.4192, 0.5785], ["Sm", 0.6249, 0.6459, 0.526], ["Hf", 0.0784, 0.6138, 0.0361], ["O", 0.2158, 0.1839, 0.5789], ["O", 0.4083, 0.73, 0.3773], ["O", 0.6512, 0.8741, 0.7639], ["O", 0.2909, 0.9131, 0.5016], ["Sm", 0.9834, 0.3673, 0.1926]]}, "structure_after_r2scan": {"lattice_angstrom": [[11.699, -0.351, 0.113], [-0.351, 11.091, 0.253], [0.113, 0.253, 10.788]], "sites_fractional": [["Hf", 0.3323, 0.7129, 0.5355], ["O", 0.9164, 0.965, 0.2271], ["Hf", 0.0255, 0.6636, 0.6812], ["O", 0.1346, 0.2893, 0.0745], ["O", 0.7944, 0.4462, 0.2044], ["O", 0.4576, 0.1088, 0.5818], ["Hf", 0.382, 0.7554, 0.1471], ["Hf", 0.2137, 0.3413, 0.5008], ["Hf", 0.2287, 0.252, 0.9083], ["Hf", 0.1012, 0.6414, 0.3857], ["Hf", 0.6378, 0.9458, 0.2687], ["Sm", 0.6877, 0.6128, 0.156], ["Sm", 0.2785, 0.0185, 0.6777], ["O", 0.5812, 0.4435, 0.0342], ["O", 0.905, 0.7766, 0.6713], ["O", 0.3458, 0.1686, 0.8063], ["O", 0.3854, 0.1333, 0.2844], ["O", 0.0487, 0.0166, 0.0316], ["Hf", 0.0336, 0.1574, 0.648], ["O", 0.0375, 0.8044, 0.3499], ["O", 0.0765, 0.7088, 0.851], ["O", 0.1457, 0.3108, 0.3234], ["O", 0.2623, 0.3928, 0.669], ["O", 0.7098, 0.6223, 0.7196], ["Sm", 0.4121, 0.0227, 0.9643], ["O", 0.7419, 0.3613, 0.8811], ["Hf", 0.7835, 0.1547, 0.5234], ["O", 0.7021, 0.7883, 0.2638], ["O", 0.4503, 0.9498, 0.7567], ["Sm", 0.4152, 0.5089, 0.3417], ["O", 0.1565, 0.7136, 0.5617], ["O", 0.3835, 0.321, 0.4384], ["O", 0.004, 0.4811, 0.0071], ["O", 0.0584, 0.7858, 0.071], ["O", 0.4695, 0.9184, 0.1904], ["Hf", 0.5653, 0.9476, 0.5926], ["O", 0.6801, 0.0704, 0.6566], ["O", 0.0797, 0.2295, 0.8158], ["O", 0.74, 0.6491, 0.9518], ["O", 0.2941, 0.1494, 0.0452], ["Hf", 0.3404, 0.9576, 0.3256], ["O", 0.1848, 0.0472, 0.278], ["O", 0.2374, 0.9298, 0.8823], ["O", 0.9798, 0.5776, 0.496], ["Hf", 0.871, 0.0271, 0.0607], ["O", 0.6953, 0.8424, 0.5213], ["O", 0.5386, 0.4116, 0.7403], ["Hf", 0.415, 0.491, 0.0369], ["O", 0.7032, 0.0355, 0.118], ["O", 0.4906, 0.593, 0.8718], ["Sm", 0.5501, 0.2092, 0.737], ["O", 0.3206, 0.4122, 0.9039], ["O", 0.8602, 0.3059, 0.4139], ["O", 0.0732, 0.9959, 0.7306], ["O", 0.2468, 0.8458, 0.2046], ["O", 0.0726, 0.566, 0.2215], ["O", 0.8706, 0.2508, 0.6724], ["Hf", 0.7778, 0.7741, 0.8129], ["O", 0.2338, 0.5343, 0.4351], ["O", 0.2786, 0.6186, 0.0615], ["O", 0.4869, 0.6178, 0.1546], ["O", 0.0515, 0.3362, 0.5575], ["Hf", 0.2469, 0.2256, 0.2063], ["O", 0.3261, 0.6654, 0.7304], ["Hf", 0.4634, 0.7698, 0.8059], ["Hf", 0.651, 0.5043, 0.8558], ["Sm", 0.6726, 0.2543, 0.0676], ["O", 0.3595, 0.3814, 0.1774], ["Hf", 0.0729, 0.8981, 0.8932], ["Sm", 0.9328, 0.3417, 0.8801], ["O", 0.4342, 0.8153, 0.9782], ["Hf", 0.3874, 0.4938, 0.7273], ["O", 0.9509, 0.5008, 0.7307], ["Hf", 0.0836, 0.9188, 0.1986], ["O", 0.5197, 0.9915, 0.4051], ["Hf", 0.7109, 0.3891, 0.3644], ["O", 0.6089, 0.531, 0.3471], ["O", 0.6058, 0.267, 0.2725], ["Hf", 0.4946, 0.1939, 0.4139], ["O", 0.8687, 0.9047, 0.9184], ["O", 0.5603, 0.1587, 0.9376], ["O", 0.7443, 0.0441, 0.3845], ["O", 0.7583, 0.4874, 0.5155], ["O", 0.4886, 0.7767, 0.6046], ["O", 0.8737, 0.2106, 0.0515], ["Sm", 0.8734, 0.8922, 0.4383], ["O", 0.4418, 0.561, 0.5503], ["O", 0.6401, 0.262, 0.5076], ["O", 0.9274, 0.0598, 0.5357], ["Hf", 0.9028, 0.4176, 0.5721], ["Sm", 0.6346, 0.6436, 0.5301], ["Hf", 0.1065, 0.6233, 0.0363], ["O", 0.1887, 0.1634, 0.5644], ["O", 0.3788, 0.7229, 0.3483], ["O", 0.6305, 0.8364, 0.7854], ["O", 0.3101, 0.8984, 0.5025], ["Sm", 0.9931, 0.368, 0.1989]]}, "run_times": ["r²SCAN and HSE06 on the channel's crystal in our DFT code (4 atoms): 11 s on 16 vCPUs (Intel Xeon).", "melt, quench and vibrations of the glass with PET-MAD, 6 runs (97 atoms): 1,700 to 1,896 s each on 4 vCPUs (AMD EPYC).", "r²SCAN relaxation of the glass in our DFT code, 6 runs (97 atoms): 146 to 876 s each on 16 vCPUs (AMD EPYC, Intel Xeon).", "levels of the glass in our DFT code, once with HSE06 and twice with dielectric-dependent PBE0, 6 runs (97 atoms): 410 to 712 s each on 16 vCPUs (AMD EPYC, Intel Xeon).", "melt and quench of the insulator on the channel with PET-MAD, 10 runs (274 atoms): 777 to 2,277 s each on 16 vCPUs (AMD EPYC, Intel Xeon).", "r²SCAN relaxation of the stack in our DFT code, 10 runs (364 atoms): 471 to 850 s each on 16 vCPUs (AMD EPYC, Intel Xeon)."]}